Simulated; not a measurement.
{"series": "In in place of P at the dislocations of GaP", "what_changes": "the dislocation", "about": "These values are gathered from the members' own records, and the series may have further members that aren't given here. A pair of members is compared in the methods that have both. The methods disagree on it if two put it in opposite orders, each by more than any stated margin, and it's otherwise too close to tell if one is within that margin. Signs are counted likewise. A percentage is null where the mean size is within the margin. Agreement between methods doesn't show that they're right.", "quantities": [{"quantity": "the binding energy at the best place found, with the Fermi level at mid-gap unless a note says otherwise, in eV (positive for attraction)", "methods_and_checks": ["Plane-wave PAW DFT, on periodic arrays of dislocations 1 to 4 nm apart. r²SCAN relaxed the structures, and the other methods are single points. This kind of calculation missed its small check against measurements. In Si, r²SCAN binds neutral O 44% and neutral B 90% more strongly than measured, and neutral Au 53% more weakly, though measurements average over sites. A weaker check of sites, mostly against images of nitride alloys, passed with 9 of 10: in eight cases in GaN, AlN and diamond (four from one experiment) r²SCAN puts the solute on the observed side of the core, as its size alone would, and in GaN it picks the dislocation that gathers more Al, but not the one that gathers more Mg. Binding energies in other hosts, and the charge levels, are unchecked."], "members": [{"member": "90° Shockley partial (Ga core; double period)", "note": "Its charge is 0 at the core and −1 in the perfect crystal. The guest has left its site and is bonded to P, as when it changes places with a neighbour, both at the core and in the perfect crystal.", "r²SCAN": 1.79, "HSE06": 2.02, "dielectric-dependent r²SCAN hybrid": 1.87}, {"member": "90° Shockley partial (P core; double period)", "note": "Its charge is −2 at the core and −1 in the perfect crystal. The guest has left its site and is bonded to P, as when it changes places with a neighbour, both at the core and in the perfect crystal. In r²SCAN the clean cell would itself take up charge at that Fermi level, so the neutral line isn't the true reference there. Its record lists other doubts.", "r²SCAN": 2.25, "HSE06": 2.25, "dielectric-dependent r²SCAN hybrid": 2.29}, {"member": "30° Shockley partial (Ga core)", "note": "Its charge is 0 at the core and −1 in the perfect crystal. The guest has left its site and is bonded to P, as when it changes places with a neighbour, both at the core and in the perfect crystal.", "r²SCAN": 1.14, "HSE06": 1.34, "dielectric-dependent r²SCAN hybrid": 1.21}, {"member": "30° Shockley partial (P core)", "note": "Its charge is −1 at the core and −1 in the perfect crystal. The guest has left its site and is bonded to P, as when it changes places with a neighbour, both at the core and in the perfect crystal. Its record lists doubts.", "r²SCAN": 1.65, "HSE06": 1.68, "dielectric-dependent r²SCAN hybrid": 1.69}, {"member": "perfect 60° dislocation (Ga core)", "note": "Its charge is −1 at the core and −1 in the perfect crystal. The guest has left its site and is bonded to P, as when it changes places with a neighbour, both at the core and in the perfect crystal. Its record lists doubts.", "r²SCAN": 1.72, "HSE06": 1.79, "dielectric-dependent r²SCAN hybrid": 1.77}, {"member": "perfect 60° dislocation (P core)", "note": "Its charge is +1 at the core and −1 in the perfect crystal. The guest has left its site and is bonded to P, as when it changes places with a neighbour, both at the core and in the perfect crystal. Its record lists doubts.", "r²SCAN": 2.2, "HSE06": 2.53, "dielectric-dependent r²SCAN hybrid": 2.38}, {"member": "Lomer edge dislocation (Ga core)", "note": "Its charge is −1 at the core and −1 in the perfect crystal. The guest has left its site and is bonded to P, as when it changes places with a neighbour, both at the core and in the perfect crystal. Its record lists doubts.", "r²SCAN": 1.74, "HSE06": 1.8, "dielectric-dependent r²SCAN hybrid": 1.77}, {"member": "Lomer edge dislocation (P core)", "note": "Its charge is −2 at the core and −1 in the perfect crystal. The guest has left its site and is bonded to P, as when it changes places with a neighbour, both at the core and in the perfect crystal. Its record lists doubts.", "r²SCAN": 2.15, "HSE06": 2.09, "dielectric-dependent r²SCAN hybrid": 2.17}, {"member": "perfect screw dislocation (glide set)", "note": "Its charge is 0 at the core and −1 in the perfect crystal. The guest has left its site and is bonded to P, as when it changes places with a neighbour, both at the core and in the perfect crystal.", "r²SCAN": 1.95, "HSE06": 2.18, "dielectric-dependent r²SCAN hybrid": 2.03}], "agreement": {"margin": 0.03, "all methods": {"on_each_member's_sign": {"agree": 9, "disagree": 0}, "on_each_pair's_order": {"agree": 33, "disagree": 2, "too_close_to_tell": 1}}, "HSE06 against r²SCAN": {"on_each_member's_sign": {"agree": 9, "disagree": 0}, "on_each_pair's_order": {"agree": 33, "disagree": 2, "too_close_to_tell": 1}, "mean_difference": 0.121, "mean_absolute_difference_as_percent_of_the_mean_size": 7.3, "mean_absolute_difference_in_changes_between_members_as_percent_of_their_mean_size": 39.0}, "dielectric-dependent r²SCAN hybrid against r²SCAN": {"on_each_member's_sign": {"agree": 9, "disagree": 0}, "on_each_pair's_order": {"agree": 34, "disagree": 1, "too_close_to_tell": 1}, "mean_difference": 0.0656, "mean_absolute_difference_as_percent_of_the_mean_size": 3.6, "mean_absolute_difference_in_changes_between_members_as_percent_of_their_mean_size": 12.6}}}]}